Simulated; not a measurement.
{"formula": "Na3LiPb3O8", "space_group": "R-3m", "property": "band gap", "method": {"name": "HSE06, without phonons or spin–orbit coupling, but for the values that name the coupling", "program": "dft", "known_error": "In our tests on 150 semiconductors to which it gave 1 to 4 eV, HSE06 missed the measured gap by 0.3 eV on average, and was up to about 1 eV too narrow in ionic ones."}, "notes": ["The change that spin–orbit coupling makes to the gap is from HSE06 made self-consistent with it."], "values": {"band_gap_eV": 2.15, "gap_type": "direct", "valence_top_at": "Γ", "conduction_bottom_at": "Γ", "least_direct_gap_eV": 2.15, "band_gap_with_spin_orbit_eV": 2.16, "least_direct_gap_with_spin_orbit_eV": 2.16}, "structure": {"cell": {"a": 6.51, "c": 16.479}, "sites": [["Na", "9d", 0.5, 0, 0.5], ["Li", "3a", 0, 0, 0], ["Pb", "9e", 0.5, 0, 0], ["O", "6c", 0, 0, 0.2549], ["O", "18h", 0.1646, 0.8354, 0.5997]], "relaxed_in": "r²SCAN", "starting_structure": "a calculated one from the Alexandria database"}, "ground_state": {"method": "r²SCAN", "program": "dft", "energy_above_hull_meV_per_atom": 60, "band_gap_eV": 1.25, "band_gap_with_spin_orbit_eV": 1.27, "magnetic_order": "none"}, "run_times": {"this_property": ["HSE06 single point, 2 runs (15 atoms): 5 s (16 k-points) and 16 s (4×4×4 k-mesh) on 16 vCPUs (Intel Xeon).", "HSE06+SOC single point (15 atoms, 16 k-points): 28 s on 16 vCPUs (Intel Xeon).", "Together these used 13 vCPU-minutes."]}}